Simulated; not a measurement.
{"formula": "Fe2Pd8Sn", "space_group": "C2/m", "property": "relaxed structure and formation energy", "method": {"name": "r²SCAN", "program": "dft", "known_error": "On magnetic metals in our tests, it missed measured formation enthalpies by 0.08 eV per atom and volumes by 2% on average. Its competing phases and elements may have used any of our builds. Put on one zero, their energies agreed within 0.13 meV per atom in nine of ten, but about one magnetic run in fifty ended in another state."}, "notes": ["A learned potential took the relaxation's first steps, and DFT finished it. No distortion of lower symmetry was looked for, except any that an order of spins or orbitals brings, so the crystal may be unstable against one.", "The values with spin–orbit coupling rest on a further run, with no atom moved and the spins started along c. All the others leave it out.", "The hull is built from a list of measured and predicted phases of these elements, in the same method. Most of those were relaxed by a learned potential and then loosely by DFT, which in a few left the potential's cell as it was.", "In our tests the cohesive energies of 22 transition metals missed by 0.4 eV per atom on average, and a compound carries its elements' errors in proportion.", "The states at the Fermi level are averaged over about 0.1 eV.", "A label such as Pd1 counts that element's sites, in the structure's order.", "Our list of phases has no other structure of this formula, so none was compared.", "r²SCAN puts the magnetic metals Cr, Fe and Co too low in energy beside many of their compounds, so one that has been made can seem unstable, most of all where that element is among its competing phases. In our tests, the formation energies of CoSb, Co₂P, Zr₂Co, HfCo₂, FeGe, FeSi and Cr₃Si lay about 0.1 to 0.2 eV per atom above measured ones, but those of Pt's alloys with Cr or Fe (CrPt₃, FePt, FePt₃ and Fe₃Pt) lay about as far below. r²SCAN puts grey tin, the reference for Sn, about 0.1 eV per atom too far below white tin, the metal (against the real difference in Mehl et al., arXiv:2010.07168). So a metal's formation energy can be about 0.1 eV too high for each Sn atom, as our fit to measured intermetallics also finds, with a wide scatter. That changes its energy above the hull only where elemental Sn is a competing phase.", "r²SCAN can give a metal moments that are too large, or that the real one lacks, and can choose the wrong order."], "structure": {"cell": {"a": 13.865, "b": 4.007, "c": 6.189, "beta": 106.39}, "sites": [["Fe", "4i", 0.2781, 0, 0.3486], ["Pd", "4i", 0.101, 0, 0.4672], ["Pd", "4i", 0.1813, 0, 0.9229], ["Pd", "4i", 0.3483, 0, 0.7847], ["Pd", "4i", 0.4557, 0, 0.2683], ["Sn", "2a", 0, 0, 0]], "relaxed_in": "r²SCAN", "before_relaxation": {"source": "a calculated one from the Alexandria database", "space_group": "C2/m", "cell": {"a": 14.054, "b": 4.016, "c": 6.208, "beta": 105.67}, "sites": [["Fe", "4i", 0.2767, 0, 0.3507], ["Pd", "4i", 0.1005, 0, 0.4655], ["Pd", "4i", 0.182, 0, 0.9195], ["Pd", "4i", 0.3506, 0, 0.7899], ["Pd", "4i", 0.4552, 0, 0.2696], ["Sn", "2a", 0, 0, 0]]}}, "values": {"formation_energy_eV_per_atom": -0.26, "energy_above_hull_meV_per_atom": 24, "cohesive_energy_eV_per_atom": 4.39, "band_gap_eV": 0.0, "states_at_fermi_level_per_eV_per_atom": 0.51, "unenhanced_sommerfeld_coefficient_mJ_per_K2_per_mol_of_atoms": 1.19, "density_g_per_cm3": 10.89, "volume_Å3_per_atom": 14.99, "magnetic_order": "ferromagnetic", "kind_of_order_is_decided_in_this_method": true, "net_moment_μB_per_formula_unit": 8.22, "formation_energy_with_spin_orbit_eV_per_atom": -0.256, "band_gap_with_spin_orbit_eV": 0.0, "states_at_fermi_level_with_spin_orbit_per_eV_per_atom": 0.51, "dimensions_of_bonding": 3, "is_polar": false, "nearest_neighbours_Å": {"Fe–Pd": 2.6, "Pd–Sn": 2.69}, "neighbours": {"Fe": "10 Pd at 2.60 to 2.77 Å and 2 Fe at 2.99 Å [cuboctahedron]", "Pd1": "3 Fe (2 at 2.65 and 1 at 2.75 Å), 8 Pd at 2.72 to 2.94 Å and 1 Sn at 2.84 Å [cuboctahedron]", "Pd2": "3 Fe (1 at 2.60 and 2 at 2.77 Å), 8 Pd at 2.69 to 2.81 Å and 1 Sn at 2.69 Å [cuboctahedron]", "Pd3": "3 Fe (1 at 2.60 and 2 at 2.64 Å), 7 Pd at 2.69 to 2.94 Å and 2 Sn at 2.94 Å [cuboctahedron]", "Pd4": "1 Fe at 2.65 Å, 2 Sn at 2.78 Å and 9 Pd at 2.78 to 2.94 Å [cuboctahedron]", "Sn": "12 Pd at 2.69 to 2.94 Å [cuboctahedron]"}, "shortest_distances_of_other_pairs_Å": {"Fe–Sn": 3.85}, "lowest_mixture_of_other_formulas": [{"formula": "FePd2", "space_group": "I4/mmm", "share_of_atoms": 0.364, "formation_energy_eV_per_atom": -0.161, "structure_is_from": "Alexandria"}, {"formula": "Pd3Sn", "space_group": "Pm-3m", "share_of_atoms": 0.364, "formation_energy_eV_per_atom": -0.5, "structure_is_from": "the Materials Project"}, {"formula": "Fe2Pd7", "space_group": "Fmmm", "share_of_atoms": 0.273, "formation_energy_eV_per_atom": -0.157, "structure_is_by_analogy": true}], "energy_above_that_mixture_meV_per_atom": 24}, "notes_on_the_results": {"notes": ["The formation energy is relative to ferromagnetic bcc Fe, fcc Pd (ferromagnetic in r²SCAN, unlike the real metal; the moments lower that metal by about 10 meV per Pd atom) and grey Sn."]}, "run_times": {"relaxation_and_ground_state": ["The learned potential PET-OMat, first guess at the structure, which DFT may not use (11 atoms): 10 s on 4 vCPUs (AMD EPYC).", "r²SCAN single point, 2 runs (11 atoms): 16 s (315 k-points, light settings) and 19 s (72 k-points, spin-polarised) on 4 vCPUs (AMD EPYC).", "r²SCAN single point, 20 runs (spin-polarised): from 14 s (11 atoms, 315 k-points, light settings) to 1.9 min (44 atoms, 144 k-points) on 16 vCPUs (AMD EPYC), summing to 10 min.", "r²SCAN relaxation, 3 runs (spin-polarised): from 27 s (11 atoms, 243 k-points, 5 steps) to 6.8 min (44 atoms, 144 k-points, 4 steps) on 16 vCPUs (AMD EPYC), summing to 8.1 min.", "r²SCAN single point with band energies (11 atoms, 576 k-points, bands at 404 k-points, spin-polarised): 50 s on 16 vCPUs (AMD EPYC).", "r²SCAN single point with density of states (11 atoms, 135 k-points, 1,080-point k-mesh for the density of states, spin-polarised): 19 s on 16 vCPUs (AMD EPYC).", "r²SCAN+SOC single point with density of states (11 atoms, 135 k-points, 1,080-point k-mesh for the density of states): 88 s on 16 vCPUs (AMD EPYC).", "Together these used 5.6 vCPU-hours."]}}